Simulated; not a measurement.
{"series": "IrH* + H* → Ir* + H2*, on the clean faces of conductors", "what_changes": "the face", "about": "These values are gathered from the members' own records, and the series may have further members that aren't given here. A pair of members is compared in the methods that have both. The methods disagree on it if two put it in opposite orders, each by more than any stated margin, and it's otherwise too close to tell if one is within that margin. Signs are counted likewise. A percentage is null where the mean size is within the margin. Agreement between methods doesn't show that they're right.", "quantities": [{"quantity": "the reaction's energy, in eV", "methods_and_checks": ["Plane-wave PAW DFT. rev-vdW-DF2 made the structures and vibrations, from starts that learned potentials proposed, and r²SCAN+rVV10, optB88-vdW and RPBE are single points on those structures. optB88-vdW is close kin to rev-vdW-DF2, so their agreement shows little, and RPBE has no dispersion, so it binds large fragments too weakly. A star marks what is adsorbed. Each fragment is alone in its cell on a clean face, where a film that grows is crowded and rough. Energies are electronic, with no zero-point energy unless they say so. Against 9 binding energies of H, O and small molecules on Ru, Rh and Ir, derived from measurements, the mean absolute error was 0.33 eV (29% of the mean size) in rev-vdW-DF2, 0.49 (43%) in r²SCAN+rVV10, 0.33 (29%) in optB88-vdW and 0.29 (25%) in RPBE. In rev-vdW-DF2, all of them were too strong. RPBE's error is mostly that of NH₃ and two alkanes, which it binds too weakly or not at all. In rev-vdW-DF2, 7 differences between them of over 0.2 eV (0.61 on average) were 25% off, and 100% had the right sign. So rev-vdW-DF2 missed our pass mark (0.2 eV and 25%, with differences under 50% off and 85% right in sign). Trends between faces are barely tested. No measured case had a halogen, a precursor or a large ligand, or was on Mo or a compound. In all 26 whole reactions that were checked against tabulated enthalpies (of metal halides, carbonyls and RuO₄), all four methods put the way from the gaseous precursor to the film too far uphill, by a mean 1.6 to 1.9 eV a molecule (47% to 57% of the mean size). Their spread doesn't show this error, and how it's shared among the steps is unknown."], "members": [{"member": "Ir(111)", "rev-vdW-DF2": 1.02, "r²SCAN+rVV10": 1.26, "optB88-vdW": 0.94, "RPBE": 0.89}, {"member": "IrAl(110)", "rev-vdW-DF2": 1.1, "r²SCAN+rVV10": 1.31, "optB88-vdW": 1.01, "RPBE": 0.93}, {"member": "IrSi(011)", "rev-vdW-DF2": 0.9, "r²SCAN+rVV10": 1.23, "optB88-vdW": 0.73, "RPBE": 0.73}], "agreement": {"margin": 0.05, "all methods but RPBE": {"on_each_member's_sign": {"agree": 3, "disagree": 0}, "on_each_pair's_order": {"agree": 1, "disagree": 0, "too_close_to_tell": 2}}, "all methods": {"on_each_member's_sign": {"agree": 3, "disagree": 0}, "on_each_pair's_order": {"agree": 1, "disagree": 0, "too_close_to_tell": 2}}, "r²SCAN+rVV10 against rev-vdW-DF2": {"on_each_member's_sign": {"agree": 3, "disagree": 0}, "on_each_pair's_order": {"agree": 1, "disagree": 0, "too_close_to_tell": 2}, "mean_difference": 0.26, "mean_absolute_difference_as_percent_of_the_mean_size": 25.8, "mean_absolute_difference_in_changes_between_members_as_percent_of_their_mean_size": 60.0}, "optB88-vdW against rev-vdW-DF2": {"on_each_member's_sign": {"agree": 3, "disagree": 0}, "on_each_pair's_order": {"agree": 3, "disagree": 0}, "mean_difference": -0.113, "mean_absolute_difference_as_percent_of_the_mean_size": 11.3, "mean_absolute_difference_in_changes_between_members_as_percent_of_their_mean_size": 45.0}, "RPBE against rev-vdW-DF2": {"on_each_member's_sign": {"agree": 3, "disagree": 0}, "on_each_pair's_order": {"agree": 2, "disagree": 0, "too_close_to_tell": 1}, "mean_difference": -0.157, "mean_absolute_difference_as_percent_of_the_mean_size": 15.6, "mean_absolute_difference_in_changes_between_members_as_percent_of_their_mean_size": 20.0}}}, {"quantity": "the barrier, as the rise from the reactants to the highest of them, the top and the products, in eV", "methods_and_checks": ["Plane-wave PAW DFT. rev-vdW-DF2 made the structures and vibrations, from starts that learned potentials proposed, and r²SCAN+rVV10, optB88-vdW and RPBE are single points on those structures. optB88-vdW is close kin to rev-vdW-DF2, so their agreement shows little, and RPBE has no dispersion, so it binds large fragments too weakly. A star marks what is adsorbed. Each fragment is alone in its cell on a clean face, where a film that grows is crowded and rough. Energies are electronic, with no zero-point energy unless they say so. Against 15 barriers of small molecules on Ru, Rh, Ir and NiAl, derived from measurements (three are those of functionals that match molecular beams, one of them RPBE), the mean absolute error was 0.41 eV (46% of the mean size) in rev-vdW-DF2, 0.50 (55%) in r²SCAN+rVV10, 0.35 (39%) in optB88-vdW and 0.16 (18%) in RPBE. On average rev-vdW-DF2 put the 7 from the gas 0.56 eV (77%) too low, the 5 splittings on the surface 0.29 eV (31%) too low and the 3 recombinations 0.28 eV (22%) too high. In rev-vdW-DF2, 29 differences between them of over 0.2 eV (0.87 on average) were 58% off, and 86% had the right sign. So rev-vdW-DF2 missed our pass mark (0.2 eV and 25%, with differences under 50% off and 85% right in sign). RPBE met it. Trends between faces are barely tested. No measured case had a halogen, a precursor or a large ligand, or was on Mo or a silicide. In all 26 whole reactions that were checked against tabulated enthalpies (of metal halides, carbonyls and RuO₄), all four methods put the way from the gaseous precursor to the film too far uphill, by a mean 1.6 to 1.9 eV a molecule (47% to 57% of the mean size). Their spread doesn't show this error, and how it's shared among the steps is unknown."]}]}